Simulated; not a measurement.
{"formula": "TlBiTeSe", "space_group": "R3m", "property": "refractive index and optical absorption", "method": {"name": "r²SCAN with spin–orbit coupling, by independent particles, with the shift that would give HSE06's gap without the coupling, and without excitons, local fields or phonons", "program": "dft"}, "notes": ["Optical spectrum by independent particles, in the DFT code with r²SCAN and spin–orbit coupling, on the structure that r²SCAN+rVV10 relaxed, without excitons, local fields or phonons. Each transition is smeared by 0.1 eV, which limits how well an onset is placed.", "The remaining notes are on the crystal's structure and ground state.", "The ground state's two gaps alone don't show whether spin–orbit coupling has inverted the bands.", "Without spin–orbit coupling, the gap in r²SCAN+rVV10 of a compound of Pb, Bi or Po can be far wider than the real one, as it is in PbTe and Bi₂Te₃.", "With spin–orbit coupling a gap in r²SCAN+rVV10 is usually too narrow, unless the bands are inverted, so it needn't be nearer the real one than the gap without."], "caution": "Some of these results are doubtful; see the notes after them.", "values": {"refractive_index_at_589_nm": null, "onset_of_direct_absorption_at_1_per_μm_eV": null}, "structure": {"cell": {"a": 4.384, "c": 23.126}, "sites": [["Tl", "3a", 0, 0, 0], ["Bi", "3a", 0, 0, 0.4865], ["Te", "3a", 0, 0, 0.231], ["Se", "3a", 0, 0, 0.7496]], "relaxed_in": "r²SCAN+rVV10", "starting_structure": "a calculated one from the Open Quantum Materials Database"}, "ground_state": {"method": "r²SCAN+rVV10", "program": "dft", "energy_above_hull_meV_per_atom": 4, "magnetic_order": "none"}, "notes_on_the_results": {"notes": ["Since the unshifted direct gap with the coupling is so narrow, none of the figures in these notes is given as a value.", "Every transition is moved up by 0.10 eV, which without the coupling would make the least direct gap 0.65 eV, as in HSE06. The coupling narrows r²SCAN's least direct gap by 0.41 eV, to 0.14 eV, which the shift makes 0.24 eV. It narrows r²SCAN's band gap by 0.41 eV, and the same change turns the 0.65 eV in HSE06 into 0.24 eV.", "Averaged over polarisations, absorption reaches 1 per μm (10⁴ cm⁻¹) at 0.36 eV, which is 0.12 eV above the band gap of 0.24 eV, and 10 per μm at 0.84 eV. At 589 nm (2.10 eV) it is 72 per μm.", "Some polarisation reaches 1 per μm at 0.34 eV, and at 0.52 eV all of them do, a spread of 0.18 eV. By axis, it is first reached at 0.34 eV across c and 0.52 eV along c.", "Up to 7 eV, the mean ε₂, smoothed by 0.1 eV, has a peak of 34 at 2.2 eV.", "With the ions held, the mean permittivity is 28.62 in the static limit, for a long-wave index of 5.35 and a birefringence of 0.213. At 589 nm the mean refractive index is 4.97 (4.88 across c and 5.15 along c), with a birefringence of 0.268. That photon's energy lies above the direct gap, so the index there is the real part of a complex one, and can change fast with the wavelength. The mean index doesn't rise from 656 nm to 486, where it is 5.31 and 3.65, so it has no Abbe number.", "Sunlight (AM1.5G) offers 69.0 mA/cm² above the band gap of 0.24 eV, of which a film 500 nm thick on a mirror, with no reflection at its front, absorbs 67.6. With only the radiative loss of a perfect absorber with that gap, the film's efficiency would be 2.6%.", "Without the coupling, by the same functional and shift, absorption would reach 1 per μm at 1.08 eV, which is 0.43 eV above its band gap of 0.65 eV; at 589 nm the absorption would be 40 per μm and the index 6.33; the film's efficiency would be 16.3%.", "The coupling could be strong enough here to have inverted the bands, which this crystal's symmetry wouldn't show. If it has, this isn't an ordinary insulator's spectrum. With the coupling the unshifted direct gap is under 0.15 eV. In this sum one k-point at so narrow a gap stands for its whole cell of the mesh, or is missed, so the absorption near the edge and the permittivity can be out several times over."], "on_the_method": {"known_error": "Our tests don't cover a spectrum that fails its checks."}}, "run_times": {"this_property": ["r²SCAN single point, 2 runs (4 atoms): 8 s (81 k-points) and 17 s (338 k-points) on 4 vCPUs (Intel Xeon).", "r²SCAN single point with band energies, 2 runs (4 atoms, 196 k-points): 10 s (bands at 19 k-points) and 19 s (bands at 98 k-points) on 4 vCPUs (Intel Xeon).", "HSE06 single point with band energies (4 atoms, 108 k-points, bands at 2 k-points): 19 s on 16 vCPUs (Intel Xeon).", "r²SCAN+SOC single point with band energies (4 atoms, 108 k-points, with a search for the band edges over many further k-points): 7 s on 16 vCPUs (Intel Xeon).", "r²SCAN+SOC ground state and band symmetries (4 atoms, 6×6×6 k-mesh): 27 s on 16 vCPUs (Intel Xeon).", "r²SCAN+SOC single point with independent-particle optics (4 atoms, 256 k-points, 16,384-point k-mesh for the optics, 106 bands): 6.2 min on 16 vCPUs (Intel Xeon).", "r²SCAN single point with independent-particle optics (4 atoms, 256 k-points, 16,384-point k-mesh for the optics, 53 bands): 63 s on 16 vCPUs (Intel Xeon).", "r²SCAN single point with independent-particle optics (4 atoms, 256 k-points, 53 bands, k·p interpolation between the k-points): 24 s on 4 vCPUs (Intel Xeon).", "Together these used 2.2 vCPU-hours."]}}